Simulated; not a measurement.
{"formula": "Gd3NbO7", "space_group": "Cmcm", "property": "altermagnetism and spin splitting", "method": {"name": "r²SCAN", "program": "dft", "known_error": "Its classing of a given order agreed with a second analysis for all 137 antiferromagnets in our tests, and r²SCAN overstated the largest splitting by 40% in the one metal that we set against photoemission (Yang et al., arXiv:2405.12575)."}, "notes": ["These values belong to the calculated collinear order, which may well not be the real one, and another order would have others.", "A mean splitting is over a k-mesh with points where symmetry allows no splitting, which in our tests made it typically 5% too low, and can hide most of a small one.", "The search can miss an order that alternates from cell to cell, which would be no altermagnet. In our tests on 166 altermagnets that such a search had put below all other sorts of order, a missed one cut that lead by over 25% in a quarter of them, and lay below the altermagnet in two.", "The remaining notes are on the crystal's structure and ground state.", "In a wide-gap oxide of Ti, V, Nb, Ta, Mo or W, the gap in r²SCAN is typically 0 to 15% below the measured edge of absorption, by our tests.", "r²SCAN can choose the wrong magnetic order, or give one to a crystal that really has none."], "caution": "The crystal's structure or ground state is in some doubt; see the notes after the results.", "values": {"is_altermagnet": true, "largest_spin_moment_within_a_sphere_μB": 6.87, "wave_type": "d", "mean_splitting_in_the_top_1_eV_of_filled_states_eV": 0.008, "mean_splitting_in_the_bottom_1_eV_of_empty_states_eV": 0.002, "largest_splitting_in_those_filled_states_eV": 0.044, "is_clearly_below_other_sorts_of_order": false, "best_other_order_less_best_altermagnet_meV_per_magnetic_atom": 0.1}, "structure": {"cell": {"a": 7.479, "b": 10.617, "c": 7.563}, "sites": [["Gd", "4a", 0, 0, 0], ["Gd", "8g", 0.2325, 0.2678, 0.25], ["Nb", "4b", 0, 0.5, 0], ["O", "4c", 0, 0.1365, 0.25], ["O", "4c", 0, 0.4361, 0.25], ["O", "4c", 0, 0.871, 0.25], ["O", "16h", 0.1952, 0.3765, 0.5315]], "relaxed_in": "r²SCAN", "starting_structure": "a calculated one from the Materials Project"}, "ground_state": {"method": "r²SCAN", "program": "dft", "energy_above_hull_meV_per_atom": 0, "magnetic_order": "antiferromagnetic", "kind_of_order_is_decided_in_this_method": false}, "notes_on_the_results": {"notes": ["In the calculated order, spins are opposed in all of the Gd2–Gd2 pairs at 3.48 Å and in half of the Gd1–Gd2 pairs at 3.70 Å. An element's sites are numbered as they come in the structure. The real crystal's pattern can be another.", "It is an altermagnet, of d-wave type. No translation or inversion takes one spin's atoms to the other's, but a twofold rotation does. So the two spins' bands are split, with a sign that changes across two surfaces through Γ. Of the orders that were searched, the best that isn't an altermagnet lies within 0.5 meV per Gd of it, which is too close to rank. That compares the best order of each sort on the structure and k-points of the search's rougher runs, and so leaves out what each gains by relaxing.", "The splittings leave out spin–orbit coupling, and are between each band and the same band of the other spin at its k-point. The largest splitting found in the top 1 eV of the filled states is 0.044 eV, between −0.60 and −0.55 eV from the valence top, at a point near k = (0, 0.33, 0.25). Bands are paired in order of energy, which understates a splitting where they cross. Here k is in the reciprocal axes of the conventional cell.", "The remaining notes are on the crystal's structure and ground state.", "The magnetic order is undecided, since the lowest states are too close to rank with confidence.", "The gap depends on the order: in r²SCAN and on the same k-points, another state, with a net moment of 7.0 μB per formula unit, has a gap that is 0.19 eV narrower."]}}